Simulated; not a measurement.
{"formula": "BiS2", "space_group": "C2/m", "property": "infrared spectrum", "method": {"name": "r²SCAN+rVV10, from the harmonic vibrations at Γ and the Born charges, with the response to a field in r²SCAN", "program": "dft", "known_error": "In our tests of r²SCAN on 200 measured infrared and Raman lines of 41 crystals, half of the frequencies were within 1.6% and nine in ten within 7%, soft ones worst, but no intensity was compared with a measurement."}, "notes": ["By symmetry, the optical modes are 6Ag + 3Bg, seen in Raman spectra alone; and 2Au + 4Bu, seen in infrared spectra alone.", "Only a few kinds of bond are examined in naming a mode's motion, so it may also stretch others.", "The lines are at their harmonic, transverse frequencies. Stability away from Γ wasn't calculated. Intensities are areas, averaged over directions and for a mole of the formula as it's written. A relative one has the largest as 100, and is null where symmetry forbids the line. Brackets give the direction of the field that is absorbed. Only the main shares of the kinetic energy are given.", "The values leave out spin–orbit coupling.", "The remaining notes are on the crystal's structure and ground state.", "A crystal with this formula and space group has been made, but this one began from another, predicted structure, and needn't have the same arrangement of atoms.", "Without spin–orbit coupling, the gap in r²SCAN+rVV10 of a compound of Pb, Bi or Po can be far wider than the real one, as it is in PbTe and Bi₂Te₃.", "With spin–orbit coupling a gap in r²SCAN+rVV10 is usually too narrow, so it needn't be nearer the real one than the gap without."], "caution": "The crystal's structure or ground state is in some doubt; see the notes after the results.", "values": {"infrared_active_lines": 6, "strongest_line_cm-1": 83, "its_intensity_km_per_mol": 791, "total_intensity_km_per_mol": 1619, "highest_polar_longitudinal_frequency_cm-1": 300, "lines": [{"frequency_cm-1": 48, "symmetry": "Bg", "relative_intensity": null, "raman_active": true, "kinetic_energy": "Bi 95%"}, {"frequency_cm-1": 53, "symmetry": "Ag", "relative_intensity": null, "raman_active": true, "kinetic_energy": "Bi 88%"}, {"frequency_cm-1": 83, "symmetry": "Au (∥ b)", "relative_intensity": 100, "raman_active": false, "kinetic_energy": "S 77%, Bi 23%", "motion": "stretches Bi–S"}, {"frequency_cm-1": 91, "symmetry": "Ag", "relative_intensity": null, "raman_active": true, "kinetic_energy": "Bi 79%, S 21%"}, {"frequency_cm-1": 93, "symmetry": "Bu (⊥ b)", "relative_intensity": 12, "raman_active": false, "kinetic_energy": "S 87%", "motion": "shifts S₂ groups"}, {"frequency_cm-1": 103, "symmetry": "Bg", "relative_intensity": null, "raman_active": true, "kinetic_energy": "S 95%", "motion": "turns S₂ groups"}, {"frequency_cm-1": 167, "symmetry": "Bu (⊥ b)", "relative_intensity": 41, "raman_active": false, "kinetic_energy": "S 84%, Bi 16%", "motion": "shifts S₂ groups"}, {"frequency_cm-1": 187, "symmetry": "Ag", "relative_intensity": null, "raman_active": true, "kinetic_energy": "S 72%, Bi 28%", "motion": "stretches Bi–S"}, {"frequency_cm-1": 194, "symmetry": "Au (∥ b)", "relative_intensity": 2, "raman_active": false, "kinetic_energy": "S 100%", "motion": "stretches Bi–S"}, {"frequency_cm-1": 223, "symmetry": "Bu (⊥ b)", "relative_intensity": 25, "raman_active": false, "kinetic_energy": "S 89%", "motion": "stretches Bi–S"}, {"frequency_cm-1": 229, "symmetry": "Bg", "relative_intensity": null, "raman_active": true, "kinetic_energy": "S 100%", "motion": "stretches Bi–S"}, {"frequency_cm-1": 256, "symmetry": "Bu (⊥ b)", "relative_intensity": 24, "raman_active": false, "kinetic_energy": "S 93%", "motion": "stretches Bi–S"}, {"frequency_cm-1": 258, "symmetry": "Ag", "relative_intensity": null, "raman_active": true, "kinetic_energy": "S 99%", "motion": "stretches Bi–S"}, {"frequency_cm-1": 287, "symmetry": "Ag", "relative_intensity": null, "raman_active": true, "kinetic_energy": "S 97%", "motion": "stretches Bi–S"}, {"frequency_cm-1": 465, "symmetry": "Ag", "relative_intensity": null, "raman_active": true, "kinetic_energy": "S 100%", "motion": "stretches S–S"}]}, "structure": {"cell": {"a": 14.992, "b": 4.052, "c": 5.616, "beta": 110.62}, "sites": [["Bi", "4i", 0.1539, 0, 0.0991], ["S", "4i", 0.2122, 0, 0.7136], ["S", "4i", 0.4789, 0, 0.1613]], "relaxed_in": "r²SCAN+rVV10", "starting_structure": "a calculated one from the Alexandria database"}, "ground_state": {"method": "r²SCAN+rVV10", "program": "dft", "energy_above_hull_meV_per_atom": 48, "magnetic_order": "none"}, "notes_on_the_results": {"notes": ["The Born charges, as means over directions and each element's atoms, are 4.84 for Bi and −2.42 for S. A line's dipole needn't follow from the mean Born charges, since their principal values run from 3.24 to 6.36 for Bi and from −3.42 to −0.40 for S.", "The remaining notes are on the crystal's structure and ground state.", "Another structure of this formula, one from the Materials Project in space group C2/m too but with its atoms arranged differently, lies 36 meV per atom below the crystal."]}, "run_times": {"this_property": ["r²SCAN+rVV10 finite-difference Γ-point phonons with their ground state (6 atoms, 96 k-points): 24 s on 16 vCPUs (Intel Xeon).", "r²SCAN DFPT permittivity and Born charges with their ground state (6 atoms, 96 k-points, 324-point k-mesh for the density and further k-points of its own for the field's response): 25 s on 16 vCPUs (AMD EPYC).", "Together these used 13 vCPU-minutes."]}}